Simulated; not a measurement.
{"formula": "SrLaCuSe2S", "space_group": "Cmcm", "property": "band gap", "method": {"name": "HSE06, without phonons or spin–orbit coupling, but for the values that name the coupling", "program": "dft", "known_error": "In our tests on 80 compounds of Cu or Ag, HSE06 missed the measured gap by 0.35 eV on average, and was usually too narrow."}, "notes": ["HSE06's band edges were sought on its k-mesh, at points where the ground state's bands lie at or near their edges, and where its own levels pointed to a narrower gap. So a place that symmetry doesn't fix is usually taken from those bands, and is only rough.", "Coordinates of k are in the reciprocal axes of the conventional cell."], "structure": {"cell": {"a": 4.136, "b": 13.277, "c": 10.838}, "sites": [["Sr", "4c", 0, 0.2622, 0.25], ["La", "4a", 0, 0, 0], ["Cu", "4c", 0, 0.5279, 0.25], ["Se", "8f", 0, 0.3523, 0.5773], ["S", "4c", 0, 0.9292, 0.25]], "relaxed_in": "r²SCAN+rVV10", "starting_structure": "a calculated one from the Open Quantum Materials Database"}, "values": {"band_gap_eV": 1.98, "gap_type": "indirect", "valence_top_at": "Γ", "conduction_bottom_at": "zone-boundary point k = (0, 1, 0)", "least_direct_gap_eV": 2.36, "least_direct_gap_at": "near k = (0, 0.67, 0)", "band_gap_with_spin_orbit_eV": 1.95}, "ground_state": {"method": "r²SCAN+rVV10", "program": "dft", "energy_above_hull_meV_per_atom": 30, "band_gap_eV": 1.47, "magnetic_order": "none"}, "notes_on_the_results": {"notes": ["The gap with spin–orbit coupling is HSE06's, less the 0.03 eV that the coupling takes from the gap in r²SCAN on this structure."]}, "run_times": {"this_property": ["HSE06 single point with band energies (12 atoms, 81 k-points, bands at 5 k-points): 48 s on 16 vCPUs (AMD EPYC).", "r²SCAN single point, 2 runs (12 atoms): 11 s (48 k-points) and 18 s (144 k-points) on 4 vCPUs (AMD EPYC).", "r²SCAN single point with band energies, 2 runs (12 atoms, 48 k-points): 13 s (bands at 8 k-points) and 25 s (bands at 52 k-points) on 4 vCPUs (AMD EPYC).", "r²SCAN+SOC single point with band energies (12 atoms, 48 k-points, with a search for the band edges over many further k-points): 25 s on 16 vCPUs (AMD EPYC).", "Together these used 24 vCPU-minutes.", "Of these, the runs added for a study of the band edges with spin–orbit coupling (methods run: r²SCAN, r²SCAN+SOC) used 11 vCPU-minutes.", "A calculation may also rest on runs that weren't added for it."]}}